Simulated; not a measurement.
{"defect": "a vacancy of Al", "place": "5.8 Å into the Al₀.₂₅Ga₀.₇₅N from interface 1, the metal face, (0001), of Al₀.₂₅Ga₀.₇₅N under Si₃N₄", "stack": "Si₃N₄ on the polar faces of Al₀.₂₅Ga₀.₇₅N", "series": ["the Al vacancy in a stack of Si₃N₄ on the polar faces of Al₀.₂₅Ga₀.₇₅N, by its depth at interface 1, the metal face, (0001), of Al₀.₂₅Ga₀.₇₅N under Si₃N₄", "the vacancy at site 84 in a stack of Si₃N₄ on the polar faces of Al₀.₂₅Ga₀.₇₅N, and in stacks of the same bonding, by the channel's share of Al"], "model": "The clean cell has 292 atoms and is 11.5 × 11.5 Å in the plane. It repeats 12 Å of Al₀.₂₅Ga₀.₇₅N and 11 Å of amorphous Si₃N₄, with no vacuum. In the plane the Al₀.₂₅Ga₀.₇₅N has r²SCAN's lattice constant of GaN (a = 3.184 Å). About a quarter of each plane's cations are Al, at random, but its band edges are an ordered alloy's. The film is one small network of about 3.0 g/cm³, which stands in for the glass. 10% of its atoms are H, which its band edges and permittivity leave out. Interface 1 has ten Ga–N and three Al–N bonds to the film. Interface 2 has seven N–Si bonds to the film, with three threefold N atoms left unbonded to it. Both faces' bonding was chosen by counting electrons, to fill every bond and to offset the crystal's polarisation. In r²SCAN the highest filled level, which lies mostly on N in the film, is 0.5 eV over the channel's valence edge. The cell has one twofold N atom, five fourfold N atoms and one fivefold Si atom. The cell has the bonds of a model of Si₃N₄ on the polar faces of GaN. That is one of 48 networks that were annealed by switching bonds under a model of springs, with 21 H atoms on chosen sorts of site. The learned potential PET-MAD relaxed the lowest, and r²SCAN chose among eight for a low energy, a clean gap, a small field in the channel and a usual density. The cell was aged until 47 anneals and pushes with PET-MAD proposed nothing that r²SCAN put 0.01 eV lower. r²SCAN then relaxed its atoms and its period. A real interface has many local structures, and this is only one.", "method": "Plane-wave PAW DFT in our DFT code, with waves that fade out about a cutoff of 510 eV and end at 561, the one k-point (¼, ¼, ¼) and 0.01 eV of Gaussian smearing. The meta-GGA r²SCAN and the screened hybrid HSE06 each relaxed all the atoms, at a fixed lattice. The learned potential PET-MAD, which knows no charge, relaxed 84 starts near this site and proposed 29 forms. Rough neutral single points, and then the relaxed states' orbitals, suggested which charges could be stable with the Fermi level between about 0.0 and 4.0 eV on HSE06's scale below. No charge past ±4 was tried, nor past ±2 in a cell that differs from the clean one only by an O atom or an added H. r²SCAN relaxed the likeliest forms, and some that were built by rule, with the charge +4, +3, +2, +1, 0, −1, −2 or −3. In each charge that it held, it also relaxed any new form among the lowest two that another learned potential found from those forms and 32 or more distortions. That search had two rounds, whose starts and forms are counted together, repeats included. The second had more and other distortions, and handed up to twice as many forms to r²SCAN. HSE06 relaxed the lowest of them and further starts, with the charge +4, +3, +2, +1, 0, −1, −2 or −3. Each charge's lowest state was then solved again, in every functional, with a free spin and a search for lower electronic states. A charge counts only if it stays at the defect. Its periodic images are removed by this study's own solution of Komsa and Pasquarello's model, with a Gaussian charge and a fitted dipole between layers of calculated permittivity, lined up at the far atoms. As a check, HSE06 relaxed each state again in a cell of twice the area, without that search. A layer's band edges are calculated apart, in the same functional on a k-mesh, and lined up by the potential at its inner atoms. They are the bulk material's, and lack a thin layer's confinement, though a monolayer's are those of the lone sheet. A crystal's have r²SCAN's shift from spin–orbit coupling, which nothing else has, and a glass's lie in the tails of its bands. No energy has vibrations or temperature.", "known_errors": "Against 10 measured levels of dangling bonds at Si and SiC under SiO₂, HSE06 was 0.58 eV off on average (28% of the gap). That failed our check, as it did no better between like cases than predicting no change. On Si its +1/0 levels were on average 0.31 eV too low (28%), and its 0/−1 levels 0.13 eV too high (12%). On SiC those of a C adatom over a second-layer C, which may not be the measured centre, were 2.01 eV too high (62%). On the hollow site, which was tried afterwards, its +1/0 level was 0.43 eV too low (13%), and its 0/−1 level 0.92 eV too high (28%). Against 46 measured levels of main-group defects in bulk crystals, placed in the middle of such stacks' channels, HSE06 gave a value for 43, and was 0.13 eV off on average (7% of the gap). That missed our marks, but beat predicting no change between like cases. Against 24 measured levels of transition metals placed likewise, HSE06 was 0.18 eV off on average (13% of the gap). That passed our check. Against 9 measured levels in insulators, which are less surely assigned, HSE06 gave a value for 7, and was 0.54 eV off on average (8% of the insulator's calculated gap), mostly too low. That missed our marks, but beat predicting no change between like cases. Against 36 measured valence offsets at insulators, HSE06 was 0.73 eV off on average (36% of their size), mostly too low. That missed our marks, but beat predicting no change between like cases. HSE06's isotropic hyperfine couplings were a median of 22% from 9 measured ones. That missed our marks, but beat predicting no change between like cases. This stack's HSE06 barrier for holes from Al₀.₂₅Ga₀.₇₅N into amorphous Si₃N₄, at its (0001) face, is 0.83 eV (19% of the latter layer's calculated gap) under one laboratory's measurement. This stack's HSE06 barrier for electrons from Al₀.₂₅Ga₀.₇₅N into amorphous Si₃N₄, at its (0001) face, is 0.70 eV (94%) over one laboratory's measurement. At the nitride's K centre (a dangling bond on Si with three N behind it), HSE06 had the neutral's spin on that Si, as measured, at 6 of 6 sites, and the measured negative U at 2 of 6 sites (with no value at 1). The mean of its two levels was 1.22 eV too low (27% of the gap). This is no independent check. A 4×4 k-mesh moved r²SCAN's formation energies of seven defects by up to 0.03 eV (about 1%) in a stack on Si that is 12 Å wide, and a Si vacancy's by 0.18 eV (about 5%) in one of 11 Å. The search for forms had one round unless the method says two, and it can miss a lower one, above all in a glass. After one round, a harder search put some charge over 0.1 eV lower in r²SCAN in 18 of 70 random defects, by 0.55 eV on average (19% of those formation energies) and up to 1.3. After two, a third round did so in 8 of 50 others, by 0.47 eV on average (23% of those formation energies) and up to 1.0. A state with fewer than two unpaired electrons had our DFT code's light search for lower electronic states, and its standard one lowered none of 180 such states. In 139 defects, VASP's r²SCAN levels on the same structures differed by 0.02 eV on average (0.8% of the first layer's HSE06 gap).", "notes": ["In HSE06's charge +4, +3 and +2 a neighbouring N has moved into the vacant site and left its own, which makes another defect. So a level between such a charge and another joins two different defects.", "In charge +1 the atoms ended in different forms in HSE06 and r²SCAN, so part of their difference is one of structure.", "A cell of twice the area moves HSE06's energy of charge −3 by +0.18 eV, so the values aren't converged to better than that.", "HSE06's charge +1 has opposed spins, and is a broken-symmetry state.", "In HSE06 the valence band of amorphous Si₃N₄ reaches into the gap of Al₀.₂₅Ga₀.₇₅N, to 0.83 eV, so a level or a Fermi level under that lies in that band.", "In HISS charge +1 has another spin than in HSE06.", "In r²SCAN charge +1 has another spin than in HSE06."], "conventions": "Edges, levels and orbitals count from each functional's own valence edge of Al₀.₂₅Ga₀.₇₅N, where that layer comes nearest to the defect. A formation energy has the Fermi level there, and exchanges atoms with fcc Al. A solid element has its r²SCAN structure, a dense k-mesh, and no spin unless it's Cr, Mn, Fe, Co or Ni. A hybrid's energy for a metal is a doubtful zero, as the program often warned there of an unstable state, and its search lowered Co and Ni by 0.1 to 0.3 eV an atom. Atoms keep their numbers in the clean stack. The near atoms' places count from the defect's centre, with z across the layers. Each is at its periodic image nearest that, so a bond may cross the cell's edge. An IAO charge is an atom's charge in our DFT code's intrinsic atomic orbitals. A distortion includes any shift of whole layers against each other, which so small a cell can exaggerate.", "the_site_in_the_clean_stack_in_HSE06": {"atoms": [{"atom": "Al84", "bonds_angstrom": ["N 1.891", "N 1.899", "N 1.905", "N 1.910"], "bond_angles_degrees": [107.3, 108.0, 109.6, 109.7, 109.8, 112.4], "iao_charge": 1.08}], "distances_between_its_neighbours_angstrom": [3.06, 3.07, 3.11, 3.11, 3.11, 3.17]}, "band_edges_eV": {"HSE06": {"Al₀.₂₅Ga₀.₇₅N": {"valence": 0.0, "conduction": 3.72}, "amorphous Si₃N₄": {"valence": 0.83, "conduction": 5.27}}, "HISS": {"Al₀.₂₅Ga₀.₇₅N": {"valence": 0.0, "conduction": 4.6}, "amorphous Si₃N₄": {"valence": 0.75, "conduction": 6.03}}, "TASK": {"Al₀.₂₅Ga₀.₇₅N": {"valence": 0.0, "conduction": 3.68}, "amorphous Si₃N₄": {"valence": 0.93, "conduction": 5.44}}, "r²SCAN": {"Al₀.₂₅Ga₀.₇₅N": {"valence": 0.0, "conduction": 2.9}, "amorphous Si₃N₄": {"valence": 0.87, "conduction": 4.43}}, "G₀W₀ from HSE06, in the bulk crystal, on HSE06's scale, with no like correction to the defect's levels": {"known_error": "G₀W₀'s edges aren't shown to be better than the hybrids'. It has no vertex terms or vibrations, its gap of Si is 1.41 eV, or 26% over the 1.12 measured at room temperature, and a start from r²SCAN made seven crystals' gaps 6 to 15% narrower.", "Al₀.₂₅Ga₀.₇₅N": {"valence": -0.83, "conduction": 3.66}}}, "lowest held charges as the Fermi level rises through the gap of Al₀.₂₅Ga₀.₇₅N": {"HSE06": ["+4", "+3", "0", "−1", "−2", "−3"], "HISS": ["+4", "+3", "+1", "0", "−1", "−2", "−3"], "TASK": ["+3", "+1", "0", "−2", "−3"], "r²SCAN": ["+3", "0", "−2", "−3"]}, "charge_transition_levels": [{"charges": "+4/+3", "eV": {"HSE06": 0.1, "HISS": 0.53, "TASK": -0.04}, "against Al₀.₂₅Ga₀.₇₅N": {"in the gap": ["HSE06", "HISS"], "under the valence edge": ["TASK"]}, "in_HSE06": {"both_charges_can_be_the_lowest": true, "mass_weighted_distortion_angstrom_root_u": 1.6, "from the edges of Al₀.₂₅Ga₀.₇₅N, eV": {"over_valence": 0.1, "under_conduction": 3.62}, "from the edges of amorphous Si₃N₄, eV": {"over_valence": -0.72, "under_conduction": 5.17}, "at the fixed atoms of charge +4": {"vertical_level_eV": 0.82, "relaxation_energy_eV": 0.72}, "eV in a cell of twice the area": 0.13}}, {"charges": "+3/+2", "eV": {"HSE06": 1.26, "HISS": 1.7, "TASK": 0.78, "r²SCAN": 0.63}, "against Al₀.₂₅Ga₀.₇₅N": {"in the gap": ["HSE06", "HISS", "TASK", "r²SCAN"]}, "in_HSE06": {"both_charges_can_be_the_lowest": false, "mass_weighted_distortion_angstrom_root_u": 4.1, "from the edges of Al₀.₂₅Ga₀.₇₅N, eV": {"over_valence": 1.26, "under_conduction": 2.46}, "from the edges of amorphous Si₃N₄, eV": {"over_valence": 0.44, "under_conduction": 4.01}, "at the fixed atoms of charge +3": {"vertical_level_eV": 2.27, "relaxation_energy_eV": 1.0}, "at the fixed atoms of charge +2": {"vertical_level_eV": 0.32, "relaxation_energy_eV": 0.95}, "eV in a cell of twice the area": 1.25}}, {"charges": "+3/0", "eV": {"HSE06": 0.98, "HISS": 1.23, "TASK": 0.23, "r²SCAN": 0.23}, "against Al₀.₂₅Ga₀.₇₅N": {"in the gap": ["HSE06", "HISS", "TASK", "r²SCAN"]}, "in_HSE06": {"both_charges_can_be_the_lowest": true, "mass_weighted_distortion_angstrom_root_u": 11.0, "note": "The two charges differ in their bonds, so the distortion and any relaxation energy include that rebonding, which may have a barrier.", "from the edges of Al₀.₂₅Ga₀.₇₅N, eV": {"over_valence": 0.98, "under_conduction": 2.74}, "from the edges of amorphous Si₃N₄, eV": {"over_valence": 0.15, "under_conduction": 4.29}, "eV in a cell of twice the area": 0.95}}, {"charges": "+2/+1", "eV": {"HSE06": 0.82, "HISS": 0.49, "TASK": -0.34, "r²SCAN": 0.6}, "against Al₀.₂₅Ga₀.₇₅N": {"in the gap": ["HSE06", "HISS", "r²SCAN"], "under the valence edge": ["TASK"]}, "in_HSE06": {"both_charges_can_be_the_lowest": false, "mass_weighted_distortion_angstrom_root_u": 10.1, "note": "The two charges differ in their bonds, so the distortion and any relaxation energy include that rebonding, which may have a barrier.", "from the edges of Al₀.₂₅Ga₀.₇₅N, eV": {"over_valence": 0.82, "under_conduction": 2.9}, "from the edges of amorphous Si₃N₄, eV": {"over_valence": -0.01, "under_conduction": 4.45}, "at the fixed atoms of charge +2": {"vertical_level_eV": 2.15, "relaxation_energy_eV": 1.33}, "eV in a cell of twice the area": 0.76}}, {"charges": "+1/0", "eV": {"HSE06": 0.86, "HISS": 1.48, "TASK": 0.24, "r²SCAN": -0.54}, "against Al₀.₂₅Ga₀.₇₅N": {"in the gap": ["HSE06", "HISS", "TASK"], "under the valence edge": ["r²SCAN"]}, "in_HSE06": {"both_charges_can_be_the_lowest": false, "mass_weighted_distortion_angstrom_root_u": 1.5, "from the edges of Al₀.₂₅Ga₀.₇₅N, eV": {"over_valence": 0.86, "under_conduction": 2.87}, "from the edges of amorphous Si₃N₄, eV": {"over_valence": 0.03, "under_conduction": 4.42}, "at the fixed atoms of charge +1": {"vertical_level_eV": 1.23, "relaxation_energy_eV": 0.37}, "at the fixed atoms of charge 0": {"vertical_level_eV": 0.5, "relaxation_energy_eV": 0.36}, "eV in a cell of twice the area": 0.85}}, {"charges": "0/−1", "eV": {"HSE06": 1.57, "HISS": 1.85, "TASK": 1.2, "r²SCAN": 1.19}, "against Al₀.₂₅Ga₀.₇₅N": {"in the gap": ["HSE06", "HISS", "TASK", "r²SCAN"]}, "in_HSE06": {"both_charges_can_be_the_lowest": true, "mass_weighted_distortion_angstrom_root_u": 3.7, "note": "The two charges differ in their bonds, so the distortion and any relaxation energy include that rebonding, which may have a barrier.", "from the edges of Al₀.₂₅Ga₀.₇₅N, eV": {"over_valence": 1.57, "under_conduction": 2.15}, "from the edges of amorphous Si₃N₄, eV": {"over_valence": 0.74, "under_conduction": 3.7}, "at the fixed atoms of charge 0": {"vertical_level_eV": 2.1, "relaxation_energy_eV": 0.54}, "at the fixed atoms of charge −1": {"vertical_level_eV": 0.66, "relaxation_energy_eV": 0.91}, "eV in a cell of twice the area": 1.64}}, {"charges": "0/−2", "eV": {"HSE06": 1.61, "HISS": 2.0, "TASK": 1.16, "r²SCAN": 1.18}, "against Al₀.₂₅Ga₀.₇₅N": {"in the gap": ["HSE06", "HISS", "TASK", "r²SCAN"]}}, {"charges": "−1/−2", "eV": {"HSE06": 1.65, "HISS": 2.15, "TASK": 1.13, "r²SCAN": 1.17}, "against Al₀.₂₅Ga₀.₇₅N": {"in the gap": ["HSE06", "HISS", "TASK", "r²SCAN"]}, "in_HSE06": {"both_charges_can_be_the_lowest": true, "mass_weighted_distortion_angstrom_root_u": 2.7, "from the edges of Al₀.₂₅Ga₀.₇₅N, eV": {"over_valence": 1.65, "under_conduction": 2.07}, "from the edges of amorphous Si₃N₄, eV": {"over_valence": 0.82, "under_conduction": 3.62}, "at the fixed atoms of charge −1": {"vertical_level_eV": 2.38, "relaxation_energy_eV": 0.73}, "at the fixed atoms of charge −2": {"vertical_level_eV": 1.07, "relaxation_energy_eV": 0.58}, "eV in a cell of twice the area": 1.74}}, {"charges": "−2/−3", "eV": {"HSE06": 2.16, "HISS": 2.68, "TASK": 1.64, "r²SCAN": 1.66}, "against Al₀.₂₅Ga₀.₇₅N": {"in the gap": ["HSE06", "HISS", "TASK", "r²SCAN"]}, "in_HSE06": {"both_charges_can_be_the_lowest": true, "mass_weighted_distortion_angstrom_root_u": 1.7, "from the edges of Al₀.₂₅Ga₀.₇₅N, eV": {"over_valence": 2.16, "under_conduction": 1.57}, "from the edges of amorphous Si₃N₄, eV": {"over_valence": 1.33, "under_conduction": 3.12}, "at the fixed atoms of charge −2": {"vertical_level_eV": 2.91, "relaxation_energy_eV": 0.76}, "at the fixed atoms of charge −3": {"vertical_level_eV": 1.57, "relaxation_energy_eV": 0.59}, "eV in a cell of twice the area": 2.19}}], "U = E(q+1) + E(q−1) − 2E(q), in eV, by q": {"+3": {"HSE06": 1.16, "HISS": 1.18, "TASK": 0.82}, "+2": {"HSE06": -0.45, "HISS": -1.21, "TASK": -1.11, "r²SCAN": -0.03}, "+1": {"HSE06": 0.04, "HISS": 0.99, "TASK": 0.58, "r²SCAN": -1.14}, "0": {"HSE06": 0.71, "HISS": 0.37, "TASK": 0.96, "r²SCAN": 1.72}, "−1": {"HSE06": 0.08, "HISS": 0.3, "TASK": -0.07, "r²SCAN": -0.02}, "−2": {"HSE06": 0.51, "HISS": 0.53, "TASK": 0.51, "r²SCAN": 0.5}}, "charge_states": [{"charge": "+4", "formation_energy_eV": {"HSE06": 6.7, "HISS": 5.82}, "in_HSE06": {"net_spin_moment_mu_B": 1, "atoms": [{"atom": "N99", "bonds_angstrom": {"N72": 1.258, "Al116": 1.985, "Ga117": 2.158}, "bond_angles_degrees": [109.3, 117.5, 120.4], "iao_charge": -0.38, "iao_charge_in_the_clean_stack": -0.97}, {"atom": "N71", "bonds_angstrom": {"N72": 1.395, "Al56": 2.007, "Ga83": 2.077, "Ga87": 2.08}, "bond_angles_degrees": [98.1, 101.8, 103.6, 107.9, 121.1, 122.2], "iao_charge": -0.56, "iao_charge_in_the_clean_stack": -0.97}, {"atom": "N72", "bonds_angstrom": {"N99": 1.258, "N71": 1.395}, "bond_angles_degrees": [119.5], "iao_charge": 0.07, "iao_charge_in_the_clean_stack": -0.96}, {"atom": "N66", "bonds_angstrom": {"Al81": 1.886, "Al51": 1.896, "Ga82": 1.921}, "bond_angles_degrees": [114.9, 115.3, 117.7], "iao_charge": -0.69, "iao_charge_in_the_clean_stack": -1.01}, {"atom": "Ga57", "bonds_angstrom": {"N32": 1.854, "N34": 1.859, "N39": 1.885}, "bond_angles_degrees": [116.4, 119.4, 119.7], "iao_charge": 0.88, "iao_charge_in_the_clean_stack": 0.85}, {"atom": "Ga77", "bonds_angstrom": {"N61": 1.861, "N64": 1.862, "N92": 1.883}, "bond_angles_degrees": [116.2, 118.3, 120.0], "iao_charge": 0.9, "iao_charge_in_the_clean_stack": 0.85}, {"atom": "Al79", "bonds_angstrom": {"N74": 1.815, "N67": 1.822, "N94": 1.826}, "bond_angles_degrees": [116.5, 118.0, 120.1], "iao_charge": 1.13, "iao_charge_in_the_clean_stack": 1.08}, {"atom": "Ga111", "bonds_angstrom": {"N126": 1.872, "N96": 1.882, "N97": 1.888}, "bond_angles_degrees": [117.7, 118.2, 118.5], "iao_charge": 0.9, "iao_charge_in_the_clean_stack": 0.85}], "distances_across_the_defect_angstrom": {"N99–N72": 1.26, "N71–N72": 1.39, "N99–N71": 2.29, "N72–N66": 2.87, "N71–N66": 3.32, "N99–N66": 3.35}, "new_bonds_angstrom": {"N71–N72": 1.39, "N72–N99": 1.26}, "broken_bonds_angstrom": {"Ga57–N72": 3.57, "N72–Ga77": 3.85, "N72–Al79": 3.16, "N99–Ga111": 2.93}, "largest_move_of_a_host_atom_angstrom": {"within 5 Å": 1.94, "beyond": 0.18}, "hirshfeld_spins": {"N66": 0.73}, "hyperfine_couplings_MHz": [{"atom": "Ga82", "isotope": "Ga-69", "isotropic": -113.3, "principal_values": [-114.9, -114.0, -110.8]}, {"atom": "N66", "isotope": "N-14", "isotropic": 28.0, "principal_values": [-10.2, -9.7, 103.8]}, {"atom": "Al51", "isotope": "Al-27", "isotropic": -29.2, "principal_values": [-31.3, -30.2, -26.0]}, {"atom": "Al81", "isotope": "Al-27", "isotropic": -28.9, "principal_values": [-30.4, -29.7, -26.5]}], "localised_orbitals": [{"eV": 0.65, "spin": "down", "filling": 0.0, "share_on_the_near_atoms": 0.82, "largest_shares": {"N66": 0.64}}, {"eV": 1.65, "spin": "up", "filling": 0.0, "share_on_the_near_atoms": 0.79, "largest_shares": {"N72": 0.28, "N99": 0.2, "N71": 0.06, "Al79": 0.06}}, {"eV": 1.68, "spin": "down", "filling": 0.0, "share_on_the_near_atoms": 0.76, "largest_shares": {"N72": 0.26, "N99": 0.17, "Al79": 0.07, "N71": 0.05}}], "included_correction_for_periodic_images_eV": 1.6, "near_atoms_angstrom": {"N72": [0.66, -0.04, 0.17], "N99": [0.51, -0.07, 1.41], "N71": [1.26, -1.11, -0.48], "N66": [-2.01, -0.58, -0.73], "Al56": [1.3, -1.23, -2.49], "Ga117": [0.47, 1.81, 2.47], "N39": [-0.02, -0.03, -3.12], "Ga82": [-3.09, 0.81, 0.03], "Al81": [-2.19, -2.32, -0.03], "Ga83": [0.86, -3.08, 0.04], "Al51": [-1.8, -0.5, -2.62], "Al116": [1.48, -1.42, 2.5], "Ga87": [3.23, -0.7, 0.02], "Ga57": [0.44, 1.78, -2.9], "Ga111": [-2.06, -0.62, 2.73], "Ga77": [-1.17, 3.34, 0.12], "Al79": [2.62, 2.44, 0.1], "N96": [-2.13, -2.28, 1.86], "N97": [-3.04, 0.82, 1.99], "N94": [2.25, 2.32, 1.88], "N61": [-2.67, 2.57, -0.67], "N92": [-0.9, 3.09, 1.97], "N74": [3.59, 1.09, -0.62], "N34": [2.2, 2.32, -3.14], "N32": [-0.86, 3.08, -3.14], "N126": [-1.71, -0.58, 4.57], "N67": [2.67, 4.1, -0.66], "N64": [-0.43, 4.88, -0.61]}}, "change of HSE06's formation energy in a cell of twice the area, eV": 0.04}, {"charge": "+3", "formation_energy_eV": {"HSE06": 6.8, "HISS": 6.35, "r²SCAN": 8.68}, "in_HSE06": {"net_spin_moment_mu_B": 0, "atoms": [{"atom": "N99", "bonds_angstrom": {"N72": 1.258, "Al116": 1.972, "Ga117": 2.121}, "bond_angles_degrees": [110.6, 116.7, 119.9], "iao_charge": -0.39, "iao_charge_in_the_clean_stack": -0.97}, {"atom": "N71", "bonds_angstrom": {"N72": 1.4, "Al56": 2.008, "Ga87": 2.059, "Ga83": 2.071}, "bond_angles_degrees": [97.2, 101.2, 104.2, 108.8, 120.8, 122.8], "iao_charge": -0.56, "iao_charge_in_the_clean_stack": -0.97}, {"atom": "N72", "bonds_angstrom": {"N99": 1.258, "N71": 1.4}, "bond_angles_degrees": [119.1], "iao_charge": 0.09, "iao_charge_in_the_clean_stack": -0.96}, {"atom": "N66", "bonds_angstrom": {"Al81": 1.806, "Al51": 1.813, "Ga82": 1.846}, "bond_angles_degrees": [112.1, 112.5, 115.0], "iao_charge": -1.06, "iao_charge_in_the_clean_stack": -1.01}, {"atom": "Ga57", "bonds_angstrom": {"N32": 1.858, "N34": 1.867, "N39": 1.877}, "bond_angles_degrees": [115.5, 119.7, 119.7], "iao_charge": 0.88, "iao_charge_in_the_clean_stack": 0.85}, {"atom": "Ga77", "bonds_angstrom": {"N61": 1.856, "N64": 1.866, "N92": 1.888}, "bond_angles_degrees": [115.4, 118.5, 120.4], "iao_charge": 0.9, "iao_charge_in_the_clean_stack": 0.85}, {"atom": "Al79", "bonds_angstrom": {"N74": 1.812, "N67": 1.824, "N94": 1.827}, "bond_angles_degrees": [116.5, 117.4, 119.9], "iao_charge": 1.12, "iao_charge_in_the_clean_stack": 1.08}, {"atom": "Ga111", "bonds_angstrom": {"N96": 1.878, "N97": 1.882, "N126": 1.888}, "bond_angles_degrees": [116.9, 117.7, 119.1], "iao_charge": 0.91, "iao_charge_in_the_clean_stack": 0.85}], "distances_across_the_defect_angstrom": {"N99–N72": 1.26, "N71–N72": 1.4, "N99–N71": 2.29, "N72–N66": 2.8, "N71–N66": 3.23, "N99–N66": 3.26}, "new_bonds_angstrom": {"N71–N72": 1.4, "N72–N99": 1.26}, "broken_bonds_angstrom": {"Ga57–N72": 3.56, "N72–Ga77": 3.84, "N72–Al79": 3.09, "N99–Ga111": 2.93}, "largest_move_of_a_host_atom_angstrom": {"within 5 Å": 1.93, "beyond": 0.16}, "localised_orbitals": [{"eV": 2.08, "spin": "both", "filling": 0.0, "share_on_the_near_atoms": 0.76, "largest_shares": {"N72": 0.25, "N99": 0.16, "Al79": 0.08, "Ga77": 0.05}}, {"eV": 2.32, "spin": "both", "filling": 0.0, "share_on_the_near_atoms": 0.66, "largest_shares": {"Ga77": 0.15, "N72": 0.14, "Ga57": 0.1, "Al79": 0.07}}], "included_correction_for_periodic_images_eV": 0.86, "near_atoms_angstrom": {"N72": [0.7, -0.01, 0.18], "N99": [0.53, -0.06, 1.43], "N71": [1.28, -1.11, -0.47], "N66": [-1.9, -0.56, -0.69], "Al56": [1.29, -1.22, -2.48], "Ga117": [0.47, 1.8, 2.46], "Ga82": [-3.03, 0.73, -0.01], "Al81": [-2.18, -2.23, -0.06], "N39": [-0.02, -0.04, -3.12], "Al51": [-1.81, -0.51, -2.5], "Ga83": [0.85, -3.07, 0.04], "Al116": [1.48, -1.41, 2.5], "Ga87": [3.24, -0.7, 0.02], "Ga57": [0.43, 1.77, -2.88], "Ga111": [-2.05, -0.62, 2.7], "Ga77": [-1.18, 3.33, 0.12], "Al79": [2.6, 2.43, 0.1], "N96": [-2.14, -2.29, 1.86], "N97": [-3.04, 0.82, 1.99], "N94": [2.25, 2.33, 1.89], "N92": [-0.9, 3.08, 1.97], "N61": [-2.68, 2.56, -0.66], "N74": [3.58, 1.09, -0.61], "N34": [2.2, 2.32, -3.13], "N32": [-0.86, 3.08, -3.13], "N126": [-1.71, -0.58, 4.55], "N67": [2.66, 4.1, -0.65], "N64": [-0.43, 4.88, -0.61]}}, "change of HSE06's formation energy in a cell of twice the area, eV": 0.06, "higher_forms_without_the_electronic_search": {"HSE06": [{"eV_higher": 0.04, "net_spin_moment_mu_B": 0, "new_bonds_angstrom": {"Ga57–N71": 2.08, "N71–N72": 1.39, "N71–Ga77": 2.09, "N71–Al79": 1.99, "N72–N99": 1.26}, "broken_bonds_angstrom": {"Al56–N71": 4.02, "Ga57–N72": 2.98, "N71–Ga83": 5.07, "N71–Ga87": 3.72, "N72–Ga77": 3.11, "N72–Al79": 2.61, "N99–Ga111": 2.93}}], "r²SCAN": [{"eV_higher": 0.04, "net_spin_moment_mu_B": 0, "new_bonds_angstrom": {"Ga57–N71": 2.08, "N71–N72": 1.41, "N71–Ga77": 2.09, "N71–Al79": 1.99, "N72–N99": 1.27}, "broken_bonds_angstrom": {"Al56–N71": 3.99, "Ga57–N72": 2.99, "N71–Ga83": 5.06, "N71–Ga87": 3.72, "N72–Ga77": 3.11, "N72–Al79": 2.65, "N99–Ga111": 2.87}}, {"eV_higher": 0.36, "net_spin_moment_mu_B": 0, "new_bonds_angstrom": {"N66–N72": 1.61, "N71–N72": 1.56, "N72–N99": 1.55}, "broken_bonds_angstrom": {"Ga57–N72": 3.53, "N72–Ga77": 3.63, "N72–Al79": 3.71}}, {"eV_higher": 0.44, "net_spin_moment_mu_B": 0, "new_bonds_angstrom": {"N66–N99": 1.43, "N72–N99": 1.38, "N72–Ga111": 2.04, "N72–Al116": 2.15, "N72–Ga117": 2.13}, "broken_bonds_angstrom": {"Ga57–N72": 4.87, "N72–Ga77": 3.81, "N72–Al79": 4.04, "N99–Ga111": 2.92, "N99–Al116": 3.11, "N99–Ga117": 2.93}}]}}, {"charge": "+2", "formation_energy_eV": {"HSE06": 8.07, "HISS": 8.05, "r²SCAN": 9.31}, "in_HSE06": {"net_spin_moment_mu_B": 1, "atoms": [{"atom": "N99", "bonds_angstrom": {"N72": 1.261, "Al116": 1.953, "Ga117": 2.139}, "bond_angles_degrees": [111.1, 116.4, 119.5], "iao_charge": -0.4, "iao_charge_in_the_clean_stack": -0.97}, {"atom": "N71", "bonds_angstrom": {"N72": 1.399, "Al56": 2.007, "Ga83": 2.049, "Ga87": 2.058}, "bond_angles_degrees": [98.6, 102.2, 103.4, 110.3, 119.4, 121.5], "iao_charge": -0.56, "iao_charge_in_the_clean_stack": -0.97}, {"atom": "N72", "bonds_angstrom": {"N99": 1.261, "N71": 1.399}, "bond_angles_degrees": [119.5], "iao_charge": 0.1, "iao_charge_in_the_clean_stack": -0.96}, {"atom": "N66", "bonds_angstrom": {"Al81": 1.803, "Al51": 1.811, "Ga82": 1.847}, "bond_angles_degrees": [111.4, 113.0, 116.7], "iao_charge": -1.06, "iao_charge_in_the_clean_stack": -1.01}, {"atom": "Ga57", "bonds_angstrom": {"N32": 1.893, "N34": 1.907, "N39": 1.922}, "bond_angles_degrees": [111.3, 113.6, 114.2], "iao_charge": 0.76, "iao_charge_in_the_clean_stack": 0.85}, {"atom": "Ga77", "bonds_angstrom": {"N61": 1.902, "N64": 1.907, "N92": 1.941}, "bond_angles_degrees": [110.9, 111.4, 115.2], "iao_charge": 0.75, "iao_charge_in_the_clean_stack": 0.85}, {"atom": "Al79", "bonds_angstrom": {"N74": 1.846, "N67": 1.851, "N94": 1.863}, "bond_angles_degrees": [110.5, 114.3, 115.7], "iao_charge": 1.02, "iao_charge_in_the_clean_stack": 1.08}, {"atom": "Ga111", "bonds_angstrom": {"N96": 1.878, "N97": 1.88, "N126": 1.896}, "bond_angles_degrees": [116.5, 116.7, 119.5], "iao_charge": 0.91, "iao_charge_in_the_clean_stack": 0.85}], "distances_across_the_defect_angstrom": {"N99–N72": 1.26, "N71–N72": 1.4, "N99–N71": 2.3, "N72–N66": 2.77, "N71–N66": 3.25, "N99–N66": 3.27}, "new_bonds_angstrom": {"N71–N72": 1.4, "N72–N99": 1.26}, "broken_bonds_angstrom": {"Ga57–N72": 3.38, "N72–Ga77": 3.63, "N72–Al79": 3.03, "N99–Ga111": 2.87}, "largest_move_of_a_host_atom_angstrom": {"within 5 Å": 1.99, "beyond": 0.12}, "hirshfeld_spins": {"Ga77": 0.2, "Ga57": 0.17, "Al79": 0.15, "N72": 0.06}, "hyperfine_couplings_MHz": [{"atom": "Ga77", "isotope": "Ga-69", "isotropic": 315.7, "principal_values": [269.6, 269.9, 407.4]}, {"atom": "Ga57", "isotope": "Ga-69", "isotropic": 129.5, "principal_values": [91.4, 93.6, 203.6]}, {"atom": "Al79", "isotope": "Al-27", "isotropic": 71.2, "principal_values": [59.4, 60.0, 94.2]}, {"atom": "N72", "isotope": "N-14", "isotropic": 40.5, "principal_values": [36.5, 37.7, 47.4]}], "localised_orbitals": [{"eV": 0.5, "spin": "up", "filling": 1.0, "share_on_the_near_atoms": 0.53, "largest_shares": {"Ga77": 0.16, "Ga57": 0.12, "Al79": 0.12, "N72": 0.07}}, {"eV": 1.96, "spin": "down", "filling": 0.0, "share_on_the_near_atoms": 0.62, "largest_shares": {"Ga77": 0.19, "Ga57": 0.16, "Al79": 0.13, "N72": 0.07}}, {"eV": 2.45, "spin": "up", "filling": 0.0, "share_on_the_near_atoms": 0.81, "largest_shares": {"N72": 0.32, "N99": 0.22, "Ga111": 0.08, "N71": 0.06}}, {"eV": 2.53, "spin": "down", "filling": 0.0, "share_on_the_near_atoms": 0.8, "largest_shares": {"N72": 0.32, "N99": 0.2, "Ga111": 0.08, "N71": 0.06}}], "included_correction_for_periodic_images_eV": 0.37, "near_atoms_angstrom": {"N72": [0.65, -0.07, 0.2], "N99": [0.51, -0.1, 1.45], "N71": [1.27, -1.14, -0.45], "N66": [-1.92, -0.57, -0.68], "Al56": [1.28, -1.21, -2.46], "N39": [-0.02, 0.01, -3.06], "Ga117": [0.46, 1.79, 2.45], "Al51": [-1.8, -0.49, -2.49], "Ga82": [-3.04, 0.75, -0.02], "Al81": [-2.19, -2.24, -0.06], "Ga57": [0.42, 1.82, -2.59], "Ga83": [0.85, -3.08, 0.04], "Al116": [1.49, -1.42, 2.5], "Ga87": [3.23, -0.7, 0.02], "Ga77": [-0.97, 3.17, 0.01], "Al79": [2.39, 2.41, 0.01], "Ga111": [-2.04, -0.61, 2.68], "N96": [-2.14, -2.3, 1.86], "N94": [2.23, 2.32, 1.87], "N97": [-3.05, 0.82, 1.98], "N61": [-2.65, 2.57, -0.66], "N92": [-0.9, 3.07, 1.94], "N74": [3.54, 1.1, -0.61], "N34": [2.18, 2.34, -3.12], "N32": [-0.86, 3.1, -3.14], "N126": [-1.71, -0.59, 4.54], "N67": [2.67, 4.11, -0.65], "N64": [-0.43, 4.9, -0.61]}}, "change of HSE06's formation energy in a cell of twice the area, eV": 0.05, "higher_forms_without_the_electronic_search": {"r²SCAN": [{"eV_higher": 0.21, "net_spin_moment_mu_B": 1, "new_bonds_angstrom": {"Ga57–Ga77": 2.83, "N66–N72": 1.47, "N71–N72": 1.45, "N72–N99": 1.43}, "broken_bonds_angstrom": {"Ga57–N72": 3.46, "N72–Ga77": 3.57, "N72–Al79": 3.73}}, {"eV_higher": 0.27, "net_spin_moment_mu_B": 1, "new_bonds_angstrom": {"N66–N72": 1.6, "N71–N72": 1.55, "N72–N99": 1.54}, "broken_bonds_angstrom": {"Ga57–N72": 3.33, "N72–Ga77": 3.46, "N72–Al79": 3.56}}]}}, {"charge": "+1", "formation_energy_eV": {"HSE06": 8.88, "HISS": 8.55, "r²SCAN": 9.91}, "in_HSE06": {"net_spin_moment_mu_B": 2, "atoms": [{"atom": "N99", "bonds_angstrom": {"Al116": 1.901, "Ga117": 1.944, "Ga111": 1.954}, "bond_angles_degrees": [112.2, 116.2, 117.7], "iao_charge": -0.64, "iao_charge_in_the_clean_stack": -0.97}, {"atom": "N71", "bonds_angstrom": {"Al56": 1.883, "Ga87": 1.934, "Ga83": 1.936}, "bond_angles_degrees": [113.9, 114.8, 118.1], "iao_charge": -0.63, "iao_charge_in_the_clean_stack": -0.97}, {"atom": "N72", "bonds_angstrom": {"Al79": 1.89, "Ga57": 1.941, "Ga77": 1.942}, "bond_angles_degrees": [112.8, 114.1, 119.9], "iao_charge": -0.63, "iao_charge_in_the_clean_stack": -0.96}, {"atom": "N66", "bonds_angstrom": {"Al81": 1.893, "Al51": 1.898, "Ga82": 1.942}, "bond_angles_degrees": [114.7, 115.8, 118.3], "iao_charge": -0.68, "iao_charge_in_the_clean_stack": -1.01}], "distances_across_the_defect_angstrom": {"N99–N72": 3.5, "N99–N71": 3.5, "N99–N66": 3.57, "N71–N72": 3.63, "N71–N66": 3.63, "N72–N66": 3.69}, "largest_move_of_a_host_atom_angstrom": {"within 5 Å": 0.32, "beyond": 0.04}, "hirshfeld_spins": {"N72": 0.75, "N71": 0.75, "N66": 0.74, "N99": -0.71}, "hyperfine_couplings_MHz": [{"atom": "N72", "isotope": "N-14", "isotropic": 15.1, "principal_values": [-4.3, -4.0, 53.7]}, {"atom": "N71", "isotope": "N-14", "isotropic": 15.2, "principal_values": [-4.3, -3.8, 53.6]}, {"atom": "N66", "isotope": "N-14", "isotropic": 13.8, "principal_values": [-5.5, -5.1, 51.9]}, {"atom": "N99", "isotope": "N-14", "isotropic": -13.2, "principal_values": [-50.4, 5.2, 5.5]}], "localised_orbitals": [{"eV": 1.21, "spin": "down", "filling": 0.0, "share_on_the_near_atoms": 0.8, "largest_shares": {"N71": 0.24, "N66": 0.23, "N72": 0.2}}, {"eV": 1.72, "spin": "up", "filling": 0.0, "share_on_the_near_atoms": 0.78, "largest_shares": {"N99": 0.68}}, {"eV": 1.79, "spin": "down", "filling": 0.0, "share_on_the_near_atoms": 0.83, "largest_shares": {"N66": 0.4, "N72": 0.23, "N71": 0.1}}], "included_correction_for_periodic_images_eV": 0.1, "near_atoms_angstrom": {"N99": [0.04, -0.03, 2.13], "N71": [1.51, -1.43, -0.72], "N72": [0.54, 2.06, -0.63], "N66": [-2.02, -0.59, -0.73], "N39": [0.0, -0.04, -3.09], "Ga57": [0.45, 1.78, -2.54], "Ga117": [0.43, 1.83, 2.54], "Al116": [1.38, -1.32, 2.52], "Al56": [1.33, -1.29, -2.59], "Al51": [-1.77, -0.51, -2.61], "Ga111": [-1.79, -0.52, 2.6], "Al81": [-2.2, -2.34, -0.02], "Ga82": [-3.11, 0.83, 0.04], "Ga87": [3.15, -0.7, 0.0], "Ga83": [0.86, -3.11, 0.01], "Ga77": [-0.93, 3.12, 0.05], "Al79": [2.29, 2.36, 0.02]}}, "change of HSE06's formation energy in a cell of twice the area, eV": -0.01, "higher_forms_without_the_electronic_search": {"HSE06": [{"eV_higher": 0.32, "net_spin_moment_mu_B": 0, "new_bonds_angstrom": {"Ga57–Ga77": 2.8, "N71–N72": 1.4, "N72–N99": 1.27}, "broken_bonds_angstrom": {"Ga57–N72": 3.25, "N72–Ga77": 3.48, "N72–Al79": 3.03, "N99–Ga111": 2.79}}, {"eV_higher": 2.24, "net_spin_moment_mu_B": 0}], "r²SCAN": [{"eV_higher": 0.22, "net_spin_moment_mu_B": 0, "new_bonds_angstrom": {"Ga57–Ga77": 2.79, "N66–N72": 1.62, "N71–N72": 1.56, "N72–N99": 1.55}, "broken_bonds_angstrom": {"Ga57–N72": 3.22, "N72–Ga77": 3.33, "N72–Al79": 3.48}}]}}, {"charge": "0", "formation_energy_eV": {"HSE06": 9.74, "HISS": 10.03, "r²SCAN": 9.38}, "in_HSE06": {"net_spin_moment_mu_B": 3, "atoms": [{"atom": "N99", "bonds_angstrom": {"Al116": 1.882, "Ga117": 1.928, "Ga111": 1.935}, "bond_angles_degrees": [112.2, 116.3, 117.6], "iao_charge": -0.68, "iao_charge_in_the_clean_stack": -0.97}, {"atom": "N71", "bonds_angstrom": {"Al56": 1.84, "Ga87": 1.892, "Ga83": 1.893}, "bond_angles_degrees": [111.0, 111.9, 115.2], "iao_charge": -0.86, "iao_charge_in_the_clean_stack": -0.97}, {"atom": "N72", "bonds_angstrom": {"Al79": 1.879, "Ga57": 1.927, "Ga77": 1.932}, "bond_angles_degrees": [112.5, 113.8, 119.5], "iao_charge": -0.67, "iao_charge_in_the_clean_stack": -0.96}, {"atom": "N66", "bonds_angstrom": {"Al81": 1.881, "Al51": 1.885, "Ga82": 1.929}, "bond_angles_degrees": [114.5, 115.5, 118.1], "iao_charge": -0.72, "iao_charge_in_the_clean_stack": -1.01}], "distances_across_the_defect_angstrom": {"N99–N71": 3.35, "N99–N72": 3.46, "N71–N72": 3.48, "N71–N66": 3.49, "N99–N66": 3.53, "N72–N66": 3.64}, "largest_move_of_a_host_atom_angstrom": {"within 5 Å": 0.29, "beyond": 0.03}, "hirshfeld_spins": {"N72": 0.69, "N66": 0.68, "N99": 0.66, "N71": 0.34}, "hyperfine_couplings_MHz": [{"atom": "N72", "isotope": "N-14", "isotropic": 11.4, "principal_values": [-0.7, -0.5, 35.3]}, {"atom": "N99", "isotope": "N-14", "isotropic": 11.5, "principal_values": [-0.2, 0.0, 34.5]}, {"atom": "N66", "isotope": "N-14", "isotropic": 10.2, "principal_values": [-1.7, -1.4, 33.8]}, {"atom": "N71", "isotope": "N-14", "isotropic": 11.2, "principal_values": [5.2, 5.2, 23.1]}], "localised_orbitals": [{"eV": 0.62, "spin": "down", "filling": 1.0, "share_on_the_near_atoms": 0.56, "largest_shares": {"N71": 0.29, "N5": 0.14, "N99": 0.08, "N72": 0.06}}, {"eV": 1.86, "spin": "down", "filling": 0.0, "share_on_the_near_atoms": 0.83, "largest_shares": {"N71": 0.28, "N66": 0.21, "N72": 0.14, "N99": 0.1}}, {"eV": 2.11, "spin": "down", "filling": 0.0, "share_on_the_near_atoms": 0.83, "largest_shares": {"N66": 0.37, "N72": 0.33}}, {"eV": 2.29, "spin": "down", "filling": 0.0, "share_on_the_near_atoms": 0.81, "largest_shares": {"N99": 0.48, "N72": 0.17}}], "included_correction_for_periodic_images_eV": 0.0, "near_atoms_angstrom": {"N71": [1.41, -1.34, -0.66], "N99": [0.04, -0.03, 2.11], "N72": [0.54, 2.03, -0.62], "N66": [-2.0, -0.58, -0.72], "Al56": [1.31, -1.28, -2.5], "N39": [0.0, -0.04, -3.11], "Ga57": [0.45, 1.76, -2.53], "Al116": [1.37, -1.31, 2.49], "Ga117": [0.43, 1.81, 2.52], "Ga87": [3.08, -0.72, -0.02], "Ga83": [0.88, -3.04, -0.01], "Ga111": [-1.77, -0.52, 2.58], "Al51": [-1.76, -0.51, -2.59], "Al81": [-2.18, -2.32, -0.02], "Ga82": [-3.09, 0.82, 0.04], "Ga77": [-0.92, 3.1, 0.05], "Al79": [2.28, 2.34, 0.02]}}, "change of HSE06's formation energy in a cell of twice the area, eV": -0.01, "higher_forms_without_the_electronic_search": {"HSE06": [{"eV_higher": 0.06, "net_spin_moment_mu_B": 1}], "r²SCAN": [{"eV_higher": 0.11, "net_spin_moment_mu_B": 1}, {"eV_higher": 1.83, "net_spin_moment_mu_B": 1, "new_bonds_angstrom": {"Ga57–Ga77": 2.75, "N71–N72": 1.47, "N72–N99": 1.45}, "broken_bonds_angstrom": {"Ga57–N72": 3.23, "N72–Ga77": 3.37, "N72–Al79": 2.92}}, {"eV_higher": 2.58, "net_spin_moment_mu_B": 1, "new_bonds_angstrom": {"N72–N99": 1.47}, "broken_bonds_angstrom": {"Ga57–N72": 3.34}}]}}, {"charge": "−1", "formation_energy_eV": {"HSE06": 11.31, "HISS": 11.88, "r²SCAN": 10.56}, "in_HSE06": {"net_spin_moment_mu_B": 2, "atoms": [{"atom": "N99", "bonds_angstrom": {"Al116": 1.848, "Ga111": 1.897, "Ga117": 1.904, "Al144": 2.05}, "bond_angles_degrees": [85.6, 87.4, 87.8, 116.7, 121.1, 121.3], "iao_charge": -1.0, "iao_charge_in_the_clean_stack": -0.97}, {"atom": "N71", "bonds_angstrom": {"Al56": 1.807, "Ga87": 1.869, "Ga83": 1.871}, "bond_angles_degrees": [110.8, 111.8, 114.2], "iao_charge": -0.97, "iao_charge_in_the_clean_stack": -0.97}, {"atom": "N72", "bonds_angstrom": {"Al79": 1.887, "Ga57": 1.928, "Ga77": 1.939}, "bond_angles_degrees": [113.2, 114.0, 120.3], "iao_charge": -0.64, "iao_charge_in_the_clean_stack": -0.96}, {"atom": "N66", "bonds_angstrom": {"Al51": 1.889, "Al81": 1.89, "Ga82": 1.938}, "bond_angles_degrees": [114.5, 116.1, 119.0], "iao_charge": -0.69, "iao_charge_in_the_clean_stack": -1.01}, {"atom": "Al144", "bonds_angstrom": {"N131": 1.877, "N126": 1.88, "N132": 1.894, "N99": 2.05}, "bond_angles_degrees": [88.4, 89.4, 92.7, 117.0, 121.1, 121.9], "iao_charge": 1.12, "iao_charge_in_the_clean_stack": 1.1}, {"atom": "N153", "bonds_angstrom": {"H154": 1.025, "Si200": 1.774, "Si218": 1.784}, "bond_angles_degrees": [105.6, 110.5, 124.0], "iao_charge": -0.99, "iao_charge_in_the_clean_stack": -0.93}], "distances_across_the_defect_angstrom": {"N71–N72": 3.5, "N71–N66": 3.51, "N99–N71": 3.61, "N72–N66": 3.69, "N99–N72": 3.72, "N99–N66": 3.79}, "new_bonds_angstrom": {"N99–Al144": 2.05}, "broken_bonds_angstrom": {"Al144–N153": 2.76}, "largest_move_of_a_host_atom_angstrom": {"within 5 Å": 0.63, "beyond": 0.22}, "hirshfeld_spins": {"N72": 0.73, "N66": 0.73}, "hyperfine_couplings_MHz": [{"atom": "N72", "isotope": "N-14", "isotropic": 16.5, "principal_values": [-2.6, -2.4, 54.5]}, {"atom": "N66", "isotope": "N-14", "isotropic": 14.9, "principal_values": [-4.1, -3.8, 52.5]}, {"atom": "Al51", "isotope": "Al-27", "isotropic": -14.3, "principal_values": [-15.0, -14.8, -13.2]}, {"atom": "N71", "isotope": "N-14", "isotropic": 6.0, "principal_values": [3.5, 3.8, 10.8]}], "localised_orbitals": [{"eV": 0.82, "spin": "down", "filling": 1.0, "share_on_the_near_atoms": 0.62, "largest_shares": {"N71": 0.43, "N99": 0.08}}, {"eV": 2.12, "spin": "down", "filling": 0.0, "share_on_the_near_atoms": 0.83, "largest_shares": {"N66": 0.4, "N72": 0.24, "N71": 0.07}}, {"eV": 2.37, "spin": "down", "filling": 0.0, "share_on_the_near_atoms": 0.83, "largest_shares": {"N72": 0.44, "N66": 0.28}}], "included_correction_for_periodic_images_eV": 0.06, "near_atoms_angstrom": {"N71": [1.4, -1.33, -0.68], "N72": [0.54, 2.07, -0.64], "N66": [-2.03, -0.58, -0.73], "N99": [0.03, -0.02, 2.4], "Al56": [1.32, -1.29, -2.48], "Al116": [1.36, -1.3, 2.47], "N39": [0.0, -0.04, -3.12], "Ga57": [0.44, 1.76, -2.54], "Ga117": [0.43, 1.84, 2.49], "Ga87": [3.05, -0.73, -0.04], "Ga83": [0.89, -3.01, -0.03], "Ga111": [-1.8, -0.51, 2.53], "Al51": [-1.76, -0.51, -2.6], "Al81": [-2.18, -2.33, -0.03], "Ga82": [-3.11, 0.83, 0.03], "Ga77": [-0.94, 3.13, 0.04], "Al79": [2.29, 2.35, 0.01], "Al144": [0.02, -0.05, 4.45], "N131": [1.39, -1.33, 4.38], "N132": [0.39, 1.81, 4.45], "N126": [-1.79, -0.55, 4.52], "N153": [0.15, -0.79, 7.1], "H154": [0.36, 0.21, 7.2], "Si200": [1.57, -1.76, 7.54], "Si218": [-1.47, -1.03, 7.79]}}, "change of HSE06's formation energy in a cell of twice the area, eV": 0.06, "higher_forms_without_the_electronic_search": {"r²SCAN": [{"eV_higher": 0.53, "net_spin_moment_mu_B": 0}, {"eV_higher": 1.73, "net_spin_moment_mu_B": 0, "new_bonds_angstrom": {"N71–Al116": 1.98, "N99–N131": 1.73}, "broken_bonds_angstrom": {"Al116–N131": 2.67}}]}}, {"charge": "−2", "formation_energy_eV": {"HSE06": 12.96, "HISS": 14.03, "r²SCAN": 11.73}, "in_HSE06": {"net_spin_moment_mu_B": 1, "atoms": [{"atom": "N99", "bonds_angstrom": {"Al116": 1.837, "Ga111": 1.898, "Ga117": 1.907, "Al144": 2.005}, "bond_angles_degrees": [86.9, 87.8, 89.3, 115.9, 121.8, 121.9], "iao_charge": -1.0, "iao_charge_in_the_clean_stack": -0.97}, {"atom": "N71", "bonds_angstrom": {"Al56": 1.87, "Ga87": 1.924, "Ga83": 1.925}, "bond_angles_degrees": [114.1, 115.1, 119.6], "iao_charge": -0.64, "iao_charge_in_the_clean_stack": -0.97}, {"atom": "N72", "bonds_angstrom": {"Al79": 1.802, "Ga57": 1.86, "Ga77": 1.867}, "bond_angles_degrees": [109.0, 111.7, 118.7], "iao_charge": -0.98, "iao_charge_in_the_clean_stack": -0.96}, {"atom": "N66", "bonds_angstrom": {"Al81": 1.799, "Al51": 1.804, "Ga82": 1.859}, "bond_angles_degrees": [113.2, 113.9, 117.8], "iao_charge": -1.06, "iao_charge_in_the_clean_stack": -1.01}, {"atom": "Al144", "bonds_angstrom": {"N126": 1.876, "N131": 1.886, "N132": 1.888, "N99": 2.005}, "bond_angles_degrees": [89.1, 90.3, 93.8, 117.4, 120.7, 121.8], "iao_charge": 1.11, "iao_charge_in_the_clean_stack": 1.1}, {"atom": "N153", "bonds_angstrom": {"H154": 1.025, "Si200": 1.768, "Si218": 1.778}, "bond_angles_degrees": [106.2, 111.1, 124.9], "iao_charge": -1.0, "iao_charge_in_the_clean_stack": -0.93}], "distances_across_the_defect_angstrom": {"N71–N72": 3.55, "N72–N66": 3.57, "N71–N66": 3.58, "N99–N72": 3.62, "N99–N71": 3.73, "N99–N66": 3.73}, "new_bonds_angstrom": {"N99–Al144": 2.0}, "broken_bonds_angstrom": {"Al144–N153": 2.81}, "largest_move_of_a_host_atom_angstrom": {"within 5 Å": 0.67, "beyond": 0.23}, "hirshfeld_spins": {"N71": 0.73}, "hyperfine_couplings_MHz": [{"atom": "N71", "isotope": "N-14", "isotropic": 33.9, "principal_values": [-4.7, -4.1, 110.4]}, {"atom": "Ga87", "isotope": "Ga-69", "isotropic": -101.3, "principal_values": [-102.9, -101.9, -99.0]}, {"atom": "Ga83", "isotope": "Ga-69", "isotropic": -100.5, "principal_values": [-101.6, -101.2, -98.6]}, {"atom": "Al56", "isotope": "Al-27", "isotropic": -29.2, "principal_values": [-30.8, -30.3, -26.6]}], "localised_orbitals": [{"eV": 1.03, "spin": "up", "filling": 1.0, "share_on_the_near_atoms": 0.62, "largest_shares": {"N72": 0.25, "N66": 0.23, "N1": 0.08, "N99": 0.06}}, {"eV": 1.06, "spin": "down", "filling": 1.0, "share_on_the_near_atoms": 0.62, "largest_shares": {"N72": 0.24, "N66": 0.21, "N99": 0.07, "N1": 0.06}}, {"eV": 1.24, "spin": "up", "filling": 1.0, "share_on_the_near_atoms": 0.77, "largest_shares": {"N66": 0.34, "N72": 0.32}}, {"eV": 1.32, "spin": "down", "filling": 1.0, "share_on_the_near_atoms": 0.78, "largest_shares": {"N66": 0.35, "N72": 0.32}}, {"eV": 2.69, "spin": "down", "filling": 0.0, "share_on_the_near_atoms": 0.83, "largest_shares": {"N71": 0.68}}], "included_correction_for_periodic_images_eV": 0.35, "near_atoms_angstrom": {"N72": [0.53, 1.97, -0.56], "N66": [-1.96, -0.58, -0.7], "N71": [1.51, -1.43, -0.72], "N99": [0.04, -0.04, 2.4], "Ga57": [0.44, 1.78, -2.41], "Ga117": [0.43, 1.83, 2.43], "Al51": [-1.77, -0.51, -2.49], "N39": [-0.01, -0.04, -3.1], "Ga111": [-1.8, -0.51, 2.49], "Al116": [1.37, -1.3, 2.49], "Ga82": [-3.04, 0.77, -0.02], "Al81": [-2.2, -2.24, -0.06], "Al56": [1.31, -1.27, -2.57], "Ga77": [-0.87, 3.07, 0.0], "Ga83": [0.84, -3.09, 0.0], "Ga87": [3.13, -0.67, -0.01], "Al79": [2.21, 2.36, -0.02], "Al144": [0.02, -0.04, 4.41], "N132": [0.39, 1.81, 4.42], "N131": [1.39, -1.33, 4.4], "N126": [-1.79, -0.55, 4.51], "N153": [0.16, -0.8, 7.11], "H154": [0.36, 0.2, 7.19], "Si200": [1.57, -1.77, 7.54], "Si218": [-1.47, -1.03, 7.79]}}, "change of HSE06's formation energy in a cell of twice the area, eV": 0.14, "higher_forms_without_the_electronic_search": {"r²SCAN": [{"eV_higher": 0.25, "net_spin_moment_mu_B": 1}]}}, {"charge": "−3", "formation_energy_eV": {"HSE06": 15.11, "HISS": 16.7, "r²SCAN": 13.39}, "in_HSE06": {"net_spin_moment_mu_B": 0, "atoms": [{"atom": "N99", "bonds_angstrom": {"Al116": 1.842, "Ga111": 1.893, "Ga117": 1.902, "Al144": 1.974}, "bond_angles_degrees": [87.7, 89.1, 90.3, 116.3, 121.7, 121.8], "iao_charge": -1.0, "iao_charge_in_the_clean_stack": -0.97}, {"atom": "N71", "bonds_angstrom": {"Al56": 1.79, "Ga87": 1.843, "Ga83": 1.844}, "bond_angles_degrees": [112.1, 113.2, 118.1], "iao_charge": -1.0, "iao_charge_in_the_clean_stack": -0.97}, {"atom": "N72", "bonds_angstrom": {"Al79": 1.798, "Ga77": 1.853, "Ga57": 1.857}, "bond_angles_degrees": [109.9, 111.4, 120.6], "iao_charge": -0.99, "iao_charge_in_the_clean_stack": -0.96}, {"atom": "N66", "bonds_angstrom": {"Al81": 1.795, "Al51": 1.799, "Ga82": 1.846}, "bond_angles_degrees": [113.7, 114.2, 119.4], "iao_charge": -1.06, "iao_charge_in_the_clean_stack": -1.01}, {"atom": "Al144", "bonds_angstrom": {"N126": 1.878, "N131": 1.883, "N132": 1.89, "N99": 1.974}, "bond_angles_degrees": [89.7, 90.8, 94.4, 117.3, 120.6, 121.9], "iao_charge": 1.11, "iao_charge_in_the_clean_stack": 1.1}, {"atom": "N153", "bonds_angstrom": {"H154": 1.024, "Si200": 1.764, "Si218": 1.773}, "bond_angles_degrees": [106.8, 111.3, 125.4], "iao_charge": -1.0, "iao_charge_in_the_clean_stack": -0.93}], "distances_across_the_defect_angstrom": {"N71–N72": 3.53, "N71–N66": 3.56, "N72–N66": 3.61, "N99–N72": 3.63, "N99–N71": 3.67, "N99–N66": 3.76}, "new_bonds_angstrom": {"N99–Al144": 1.97}, "broken_bonds_angstrom": {"Al144–N153": 2.85}, "largest_move_of_a_host_atom_angstrom": {"within 5 Å": 0.69, "beyond": 0.25}, "localised_orbitals": [{"eV": 1.34, "spin": "both", "filling": 1.0, "share_on_the_near_atoms": 0.64, "largest_shares": {"N72": 0.18, "N71": 0.15, "N66": 0.15, "N99": 0.07}}, {"eV": 1.7, "spin": "both", "filling": 1.0, "share_on_the_near_atoms": 0.8, "largest_shares": {"N66": 0.34, "N72": 0.29, "N71": 0.06}}, {"eV": 1.82, "spin": "both", "filling": 1.0, "share_on_the_near_atoms": 0.78, "largest_shares": {"N71": 0.41, "N72": 0.14, "N66": 0.12}}], "included_correction_for_periodic_images_eV": 0.86, "near_atoms_angstrom": {"N71": [1.47, -1.39, -0.68], "N72": [0.52, 2.01, -0.55], "N66": [-2.0, -0.58, -0.7], "N99": [0.03, -0.03, 2.42], "Ga57": [0.44, 1.76, -2.39], "Ga117": [0.43, 1.83, 2.41], "Al56": [1.32, -1.28, -2.46], "Al51": [-1.77, -0.51, -2.48], "N39": [0.0, -0.04, -3.09], "Al116": [1.37, -1.3, 2.45], "Ga111": [-1.8, -0.5, 2.48], "Al81": [-2.18, -2.24, -0.06], "Ga87": [3.06, -0.72, -0.04], "Ga83": [0.89, -3.02, -0.03], "Ga82": [-3.05, 0.78, -0.02], "Ga77": [-0.88, 3.09, 0.01], "Al79": [2.21, 2.34, -0.01], "Al144": [0.02, -0.03, 4.39], "N131": [1.39, -1.33, 4.39], "N132": [0.4, 1.82, 4.42], "N126": [-1.78, -0.55, 4.52], "N153": [0.15, -0.81, 7.13], "H154": [0.36, 0.2, 7.18], "Si200": [1.57, -1.77, 7.54], "Si218": [-1.47, -1.03, 7.79]}}, "change of HSE06's formation energy in a cell of twice the area, eV": 0.18, "higher_forms_without_the_electronic_search": {"r²SCAN": [{"eV_higher": 0.51, "net_spin_moment_mu_B": 0, "new_bonds_angstrom": {"Al56–N66": 1.92, "Al56–N72": 1.93, "N71–Al116": 2.21, "N99–Al144": 1.98}, "broken_bonds_angstrom": {"N38–Al56": 4.06, "N42–Al56": 3.85, "Al144–N153": 2.87}}, {"eV_higher": 0.85, "net_spin_moment_mu_B": 0, "new_bonds_angstrom": {"Al51–N71": 1.92, "Al51–N72": 1.93, "N99–Al144": 2.0}, "broken_bonds_angstrom": {"N36–Al51": 3.97, "N37–Al51": 3.98, "Al144–N153": 2.84}}]}}], "charges_tried_and_not_held": {"r²SCAN": {"+4": "a hole lay in the stack's own filled states, wholly or in part"}}, "agreement_of_the_functionals": {"formation_energies_of_one_sign": "8 of 8"}, "run_times": ["r²SCAN relaxation in our DFT code, 47 runs (291 to 292 atoms): 58 to 1,818 s each on 16 vCPUs (AMD EPYC, AMD EPYC 9755, AMD EPYC 9R45, Intel Xeon, Intel Xeon 6975P-C).", "search of the defect's forms with the learned potential PET-MAD, 2 runs (291 atoms): 429 to 719 s each on 16 vCPUs (AMD EPYC).", "r²SCAN single point with a search for lower states in our DFT code, 8 runs (291 to 292 atoms): 137 to 968 s each on 16 vCPUs (AMD EPYC, Intel Xeon).", "r²SCAN rough single points on the proposed forms in our DFT code, 7 runs (291 atoms): 113 to 456 s each on 16 vCPUs (AMD EPYC, AMD EPYC 9755, Intel Xeon).", "relaxations with a learned potential, and not DFT, 14 runs (291 atoms): 5 to 19 s each on one shared H100.", "r²SCAN relaxation in our DFT code, 4 runs (291 atoms): 12 to 17 s each on one H100.", "HSE06 relaxation in our DFT code (292 atoms): 342 s on 16 vCPUs (AMD EPYC).", "HSE06 single point with a search for lower states in our DFT code (292 atoms): 37 s on one H200.", "HSE06 relaxation in our DFT code, 22 runs (291 to 583 atoms): 18 to 101 s each on one H100.", "HSE06 single point with a search for lower states in our DFT code, 9 runs (291 atoms): 37 to 135 s each on one H100.", "HISS single point with a search for lower states in our DFT code, 8 runs (291 atoms): 826 to 2,549 s each on 32 vCPUs (AMD EPYC, Intel Xeon).", "HISS single point with a search for lower states in our DFT code (292 atoms): 59 s on one H200.", "TASK single point with a search for lower states in our DFT code, 9 runs (291 to 292 atoms): 134 to 1,283 s each on 16 vCPUs (AMD EPYC, Intel Xeon).", "HSE06 single point with a search for lower states in our DFT code, 12 runs (291 atoms): 1,070 to 7,395 s each on 32 vCPUs (AMD EPYC, Intel Xeon).", "HSE06 relaxation in our DFT code (584 atoms): 32 s on one H200."]}